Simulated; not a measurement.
{"formula": "La2Rh3Au", "space_group": "R-3m", "property": "Mössbauer parameters", "of": {"nucleus": "197Au"}, "method": {"name": "r²SCAN", "program": "dft", "known_error": "Those of linear gold(I) were 11 to 38% too small, and those of square-planar gold(III) up to 1.9 mm/s off, most of all where the measured one is near zero."}, "notes": ["Spin–orbit coupling is left out, which can move the gradients at and beside Au. In our tests it moved some heavy elements' by next to nothing, and Bi's in Bi₂Se₃ by over half.", "The line was fitted to shifts from −1.47 to +2.45 mm/s, so one outside that range may be further off."], "values": {"sites": {"Au": {"isomer_shift_mm_per_s": null, "quadrupole_splitting_mm_per_s": -3.41, "Vzz_1e21_V_per_m2": -32.1, "asymmetry": 0, "Vzz_axis": "along c"}}}, "structure": {"cell": {"a": 5.534, "c": 13.192}, "sites": [["La", "6c", 0, 0, 0.3759], ["Rh", "9d", 0.5, 0, 0.5], ["Au", "3a", 0, 0, 0]], "relaxed_in": "r²SCAN", "starting_structure": "a calculated one from the Alexandria database"}, "ground_state": {"method": "r²SCAN", "program": "dft", "energy_above_hull_meV_per_atom": 47, "magnetic_order": "none"}, "notes_on_the_results": {"notes": ["The parameters are for atoms at rest. Velocities are for the γ ray of 77.3 keV. The splitting has the sign of eQVzz, for the ground level's tabulated quadrupole moment Q of +547 mb (Stone, IAEA, INDC(NDS)-0833, 2021).", "At Au the isomer shift comes out as +4.99 mm/s.", "By Löwdin's projections in the DFT code, Au's d orbitals hold 9.50 electrons, and dxy + dx²−y² − (dxz + dyz)/2 − dz² is +0.03, with z along the axis of Vzz. These counts move charge from anions to cations, so they compare only between sites with like neighbours, and to about 0.03 electron. A positive imbalance makes Vzz more positive, but uneven p orbitals, which aren't counted, often outweigh it.", "The isomer shift is against a source in Pt, from the density at the nucleus by a straight line that is fitted to the measured shifts of 12 sites. It misses those by nearly a fifth of their range, so the shift isn't given as a value."]}, "run_times": {"this_property": ["r²SCAN single point with electric field gradients (6 atoms, 15×15×15 k-mesh): 44 s on 4 vCPUs (Intel Xeon).", "r²SCAN single point with electric field gradients on a coarser k-mesh as a check (6 atoms, 12×12×12 k-mesh): 56 s on 4 vCPUs (Intel Xeon).", "r²SCAN single point (6 atoms, 9×9×9 k-mesh): 25 s on 4 vCPUs (Intel Xeon).", "Together these used 8.3 vCPU-minutes."]}}